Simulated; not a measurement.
{"formula": "AlVMoO6", "space_group": "P4_2nm", "property": "band gap", "method": {"name": "HSE06, without phonons or spin–orbit coupling", "program": "dft", "known_error": "In our tests on 44 magnetic insulators of 3d metals, HSE06 missed the measured gap, mostly an edge of absorption, by 0.7 eV on average, and was usually too wide."}, "notes": ["Those differ slightly, which adds to the error of any difference between the runs, and can by itself fail a check.", "HSE06's band edges were sought on its k-mesh, at points where the ground state's bands lie at or near their edges, and where its own levels pointed to a narrower gap. So a place that symmetry doesn't fix is usually taken from those bands, and is only rough.", "An atomic sphere holds only a third to three quarters of a 4d or 5d ion's spin.", "Coordinates of k are in the reciprocal axes of the conventional cell.", "The remaining notes are on the crystal's structure and ground state.", "The gap in r²SCAN+U may be too narrow, but a U on Mo or W can also open a gap in a crystal that is really a metal.", "r²SCAN+U can choose the wrong magnetic order, or give one to a crystal that really has none.", "A U can give moments to a compound with one d electron that really has none, as it does the metal SrVO₃, and VO₂, whose ions really pair."], "caution": "Some of these results are doubtful; see the notes after them.", "values": {"band_gap_eV": 1.75, "gap_type": "indirect", "valence_top_at": "R", "conduction_bottom_at": "near k = (0.36, 0.05, 0)", "least_direct_gap_eV": 1.81, "least_direct_gap_at": "R", "sizes_of_the_largest_moments_within_atomic_spheres_μB": {"V": 0.81, "Mo": 0.53}}, "structure": {"cell": {"a": 4.471, "c": 8.946}, "sites": [["Al", "2a", 0, 0, 0], ["V", "2a", 0, 0, 0.3374], ["Mo", "2a", 0, 0, 0.6648], ["O", "4c", 0.1976, 0.1976, 0.1626], ["O", "4c", 0.2016, 0.2016, 0.8382], ["O", "4c", 0.2036, 0.2036, 0.4971]], "relaxed_in": "r²SCAN+U (U = 1 eV on V and 2.7 eV on Mo)", "starting_structure": "a calculated one from the Alexandria database"}, "ground_state": {"method": "r²SCAN+U", "program": "dft", "energy_above_hull_meV_per_atom": 21, "band_gap_eV": 1.29, "magnetic_order": "antiferromagnetic"}, "notes_on_the_results": {"notes": ["HSE06 can hold up moments and open a false gap in a compound of a 4d or 5d metal that is really a metal, as many ruthenates and molybdates are."]}, "run_times": {"this_property": ["HSE06 single point with band energies (18 atoms, 75 k-points, bands at 9 k-points, spin-polarised): 74 s on 16 vCPUs (AMD EPYC).", "PBEsol+U single point, 2 runs (18 atoms, 16 k-points, spin-polarised): 10 to 12 s each on 4 vCPUs (AMD EPYC).", "PBEsol+U search for the lowest filling of the orbitals (18 atoms, 16 k-points, spin-polarised, light settings): 32 s on 4 vCPUs (AMD EPYC).", "HSE06 single point with band energies (18 atoms, 75 k-points, bands at 9 k-points, spin-polarised): 4.7 min on 16 vCPUs (AMD EPYC).", "Together these used 98 vCPU-minutes."]}}